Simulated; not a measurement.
{"formula": "Ca5FeSi6O18", "space_group": "P-1", "property": "Bader charges", "method": {"name": "r²SCAN+U (U = 2.5 eV on Fe), with Bader's analysis of the density", "program": "our DFT code", "known_error": "In our tests on over 100 crystals, our DFT code's and VASP's mean charges of an element differed by 0.01 e in the median, and by about 0.3 e at most, in perchlorates, where our DFT code's match a calculation with all the electrons."}, "notes": ["Sites are numbered by element in the order of the structure's list, and are given only where an element's atoms differ by 0.05 e or more.", "A Bader charge is not an oxidation state: in a salt it's usually smaller, and in an alloy it also counts how the atoms share the space.", "Our own script averages the atoms' charges, and gives any maximum of the density on a bond between two like atoms of a non-metal or metalloid to those atoms.", "The remaining notes are on the crystal's structure and ground state.", "In our tests on oxides, the gap in r²SCAN with a U missed measured ones by 0.5 eV on average, and was about as often too wide as too narrow.", "r²SCAN+U can choose the wrong magnetic order, or give one to a crystal that really has none."], "caution": "The crystal's structure or ground state is in some doubt; see the notes after the results.", "structure": {"cell": {"a": 7.253, "b": 7.854, "c": 7.865, "alpha": 88.86, "beta": 62.75, "gamma": 76.49}, "sites": [["Ca", "1a", 0, 0, 0], ["Ca", "2i", 0.2051, 0.7012, 0.2544], ["Ca", "2i", 0.3087, 0.3003, 0.7491], ["Fe", "1d", 0.5, 0, 0], ["Si", "2i", 0.0335, 0.3104, 0.2268], ["Si", "2i", 0.2494, 0.1026, 0.4546], ["Si", "2i", 0.4109, 0.6936, 0.7633], ["O", "2i", 0.0221, 0.5146, 0.2114], ["O", "2i", 0.0619, 0.2365, 0.4134], ["O", "2i", 0.1319, 0.0997, 0.6846], ["O", "2i", 0.1934, 0.7268, 0.7391], ["O", "2i", 0.2143, 0.1808, 0.0368], ["O", "2i", 0.3423, 0.8112, 0.9589], ["O", "2i", 0.3622, 0.9275, 0.307], ["O", "2i", 0.4245, 0.2207, 0.4201], ["O", "2i", 0.4938, 0.5126, 0.2473]], "relaxed_in": "r²SCAN+U (U = 2.5 eV on Fe)", "starting_structure": "a calculated one from the Open Quantum Materials Database"}, "values": {"mean_charges_e": {"Ca": 1.64, "Fe": 1.51, "Si": 3.32, "O": -1.65}, "charges_of_unlike_sites_e": {"O1": -1.63, "O2": -1.7, "O3": -1.62, "O4": -1.71, "O5": -1.61, "O6": -1.61, "O7": -1.61, "O8": -1.7, "O9": -1.63}, "mean_basin_volumes_Å3": {"Ca": 12.0, "Fe": 10.1, "Si": 2.8, "O": 16.6}}, "ground_state": {"method": "r²SCAN+U", "program": "our DFT code", "energy_above_hull_meV_per_atom": 1, "magnetic_order": "ferromagnetic", "kind_of_order_is_decided_in_this_method": false}, "notes_on_the_results": {"notes": ["The remaining notes are on the crystal's structure and ground state.", "The magnetic order is undecided, since the lowest states are too close to rank with confidence. The spins lie 7.3 Å or more apart and hardly couple, so they would be paramagnetic at all but the lowest temperatures."]}, "run_times": {"this_property": ["Our DFT code, r²SCAN+U single point with Bader charges (30 atoms, 120 k-points, spin-polarised): 1.7 min on 16 vCPUs (AMD EPYC)."]}}